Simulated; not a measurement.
{"formula": "Mg4ZnIn5", "space_group": "P4/mmm", "property": "optical response and colour of a metal", "method": {"name": "r²SCAN", "program": "dft", "known_error": "In our tests on 21 metals, its reflectance near 633 nm missed the measured one by 4 percentage points in the median, but by 19 to 28 in copper, TiN and AuAl₂, and in an earlier test by 38 in VN."}, "notes": ["The spectrum is that of independent particles, without local fields or spin–orbit coupling. The free electrons' damping isn't calculated, but taken as 0.1 eV. The transitions between bands are smeared by 0.1 eV, and their lifetimes, which would smooth peaks and dips, are left out.", "A reflectance is a flat surface's at normal incidence, and the colour is that of its mirror reflection in daylight. They and ε are means over polarisations. The film is free-standing and has that mean ε, and the sunlight is AM1.5G. The sphere is far smaller than the wavelength, and a value for a range is a mean over photon energy.", "The lowest plasmon is taken as the first energy at which ε₁ rises through zero with an ε₂ under 2, or under 5 if that zero is sharp. The strongest peak of energy loss can lie far higher. Over 8 eV ε₁ often grazes zero, so the plasmon can be many eV wide, and another zero could have counted. Its energy hasn't been tested against measurement."], "caution": "The crystal's structure or ground state is in some doubt; see the notes after the results.", "values": {"unscreened_plasma_energy_of_free_electrons_eV": 8.25, "least_unscreened_plasma_energy_over_polarisations_eV": 6.9, "polarisation_of_plasmon_and_onset": "across c", "lowest_plasmon_eV": 11.49, "interband_onset_eV": null, "reflectance_percent": {"450 nm": 85, "550 nm": 88, "633 nm": 86, "650 nm": 86}, "permittivity_at_633_nm": {"ε1": -38, "ε2": 28}, "interband_ε2": {"0.5 eV": 117, "0.75 eV": 39, "1 eV": 39, "1.25 eV": 36, "1.5 eV": 28, "2 eV": 25, "3 eV": 6.1, "5 eV": 1.1}, "plasmonic_quality_−ε1/ε2_at_633_nm": 1.4, "colour_CIELAB": {"L*": 95, "a*": -1, "b*": 1, "C*": 2}, "sunlight_absorbed_by_an_opaque_piece_percent": 14, "daylight_through_a_10_nm_film_percent": 13, "width_of_hyperbolic_range_eV": 0.0, "absorption_of_a_small_sphere_in_water_um2_per_um3": {"400 to 700 nm": 4.8, "700 to 1350 nm": 2.0}, "mean_interband_ε2_from_800_to_2500_nm": 43}, "structure": {"cell": {"a": 3.202, "c": 21.615}, "sites": [["Mg", "2g", 0, 0, 0.196], ["Mg", "2g", 0, 0, 0.3983], ["Zn", "1a", 0, 0, 0], ["In", "1d", 0.5, 0.5, 0.5], ["In", "2h", 0.5, 0.5, 0.0925], ["In", "2h", 0.5, 0.5, 0.2971]], "relaxed_in": "r²SCAN", "starting_structure": "a calculated one from the Alexandria database"}, "ground_state": {"method": "r²SCAN", "program": "dft", "energy_above_hull_meV_per_atom": 49, "magnetic_order": "none"}, "notes_on_the_results": {"notes": ["The free electrons' plasma energy is 8.25 eV (8.8 across c and 6.9 along c). The plasmon is given for light polarised across c, where the crystal conducts best. With the transitions between bands, the lowest plasmon lies at 11.49 eV, where that polarisation's ε₁ rises through zero and ε₂, with the free electrons' part, is 0.12.", "For light polarised across c, the ε₂ of the transitions between bands is already over 1 at 0.3 eV, the lowest energy that is looked at, so no onset is given. A clear window, in which it stays under 1 just above the plasmon, is looked for only where the plasmon lies under 5 eV.", "At 633 nm, by axis, ε is −41 + 15i across c and −33 + 55i along c. Depending on the polarisation, it reflects 90% across c and 79% along c, a contrast of 12 points by the unrounded values.", "Between 0.5 and 5 eV, a small sphere of it in water absorbs with its most prominent peak at 1.49 eV, where its cross-section for each volume is 5.0 μm² per μm³ and ε is −5.7 + 13i for the polarisation that absorbs most. By 5 eV that cross-section has risen further, to 87. The sphere's plasmon needs ε₁ near −3.5 and a small ε₂.", "From 1.54 eV to 1.78 eV, ε₁ is negative for one polarisation and positive for another. But to count as hyperbolic it has to be larger in size than ε₂ in both, and no such range is 0.05 eV wide. Within that stretch it comes nearest at 1.64 eV, where ε is −54 + 34i across c and 13 + 32i along c.", "The remaining notes are on the crystal's structure and ground state.", "The crystal's relaxation moved far from the starting structure."]}, "run_times": {"this_property": ["r²SCAN single point with independent-particle optics (10 atoms, 256 k-points, 64-point k-mesh for the optics, 125 bands, k·p interpolation between the k-points): 3.2 min on 4 vCPUs (Intel Xeon)."]}}